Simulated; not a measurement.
{"formula": "K3NdHo2S6", "space_group": "C2/m", "property": "refractive index and optical absorption", "method": {"name": "r²SCAN+rVV10 by independent particles, moved to HSE06's gap, without excitons, local fields, phonons or spin–orbit coupling", "program": "our DFT code", "known_error": "We have no test with 4f electrons held in the core, and in our tests on 54 other crystals with direct gaps over 1.2 eV, it missed the refractive index measured below the gap by 3% on average."}, "notes": ["The 4f electrons of Nd and Ho are held in the core, so every transition from or to them is missing, and the real crystal can absorb light below these onsets.", "The onsets share the error of HSE06's gap. In our tests on six semiconductors with 4f electrons in the core, HSE06's gap was narrower than the measured one, mostly an edge of absorption, by 0.35 eV on average and by up to 0.6.", "Coordinates of k are in the reciprocal axes of the conventional cell.", "The remaining notes are on the crystal's structure and ground state.", "Nd and Ho are calculated as trivalent, with their 4f electrons held in the core, so those moments and levels are left out. Their PAW files are pslibrary's, regenerated with an added f projector that was set by agreement with VASP.", "The gap in r²SCAN+rVV10 is usually too narrow, but the 4f levels that are left out, above all Pr's and Tb's, can really lie inside a wide gap, and make the real one narrower still."], "values": {"refractive_index_at_long_wavelengths": 2.16, "electronic_permittivity": 4.67, "refractive_index_at_589_nm": 2.26, "refractive_index_at_589_nm_by_polarisation": {"perpendicular to the ab plane": 2.17, "along b": 2.31, "along a": 2.31}, "birefringence_at_long_wavelengths": 0.108, "birefringence_at_589_nm": 0.136, "abbe_number": 15, "onset_of_direct_absorption_at_1_per_μm_eV": 3.81, "onset_above_band_gap_eV": 0.62, "onset_of_direct_absorption_at_10_per_μm_eV": 3.93, "direct_absorption_at_589_nm_per_μm": 0, "efficiency_of_an_ideal_solar_cell_0.5_μm_thick_by_direct_absorption_percent": 0.3}, "structure": {"cell": {"a": 7.023, "b": 12.167, "c": 7.641, "beta": 107.87}, "sites": [["K", "2a", 0, 0, 0], ["K", "4g", 0, 0.335, 0], ["Nd", "2d", 0, 0.5, 0.5], ["Ho", "4h", 0, 0.1669, 0.5], ["S", "4i", 0.2251, 0, 0.7054], ["S", "8j", 0.2404, 0.3283, 0.7057]], "relaxed_in": "r²SCAN+rVV10", "starting_structure": "a calculated one from the Alexandria database"}, "ground_state": {"method": "r²SCAN+rVV10", "program": "our DFT code", "energy_above_hull_meV_per_atom": 5, "magnetic_order_without_4f_moments": "none"}, "notes_on_the_results": {"notes": ["Every transition is moved up by 0.63 eV, which makes the least direct gap 3.59 eV, as in HSE06. The band gap in HSE06 is 3.19 eV, and without phonons nothing is absorbed between the two.", "The transition across r²SCAN+rVV10's least direct gap, at the zone-boundary point k = (0.5, 0.5, −0.5), is weak: its Kane energy 2|p|²/m is 0.03 eV, as a mean over polarisations. The first transition at that point whose mean Kane energy is 1 eV or more lies 0.24 eV higher.", "The polarisations' onsets lie close together: their spread, from where one reaches 1 per μm to where all do, is 0.07 eV.", "Up to 11 eV, the mean ε₂, smoothed by 0.1 eV, has peaks of 7.2 at 4.6 eV, 7.9 at 7.2 eV and 7.3 at 8.3 eV.", "Sunlight (AM1.5G) offers 1.1 mA/cm² above the band gap of 3.19 eV, of which a film 500 nm thick on a mirror, with no reflection at its front, absorbs 0.1 by direct transitions. With only the radiative loss of a perfect absorber with that gap, a film's efficiency would be 0.3%. With so indirect a gap a real film also absorbs with a phonon's help, as silicon does, and could be far more efficient."]}, "run_times": {"this_property": ["Our DFT code, HSE06 single point with band energies (12 atoms, 36 k-points, bands at 3 k-points): 3.4 min on 16 vCPUs (Intel Xeon).", "Our DFT code, r²SCAN+rVV10 single point with independent-particle optics (12 atoms, 4×4×4 k-mesh, 120 bands, k·p interpolation between the k-points): 1.9 min on 4 vCPUs (Intel Xeon).", "Our DFT code, r²SCAN+rVV10 single point with independent-particle optics (12 atoms, 4×4×4 k-mesh, 1 k-point for the optics, 40 empty bands): 58 s on 4 vCPUs (Intel Xeon).", "Together these used 67 vCPU-minutes."]}}